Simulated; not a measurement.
{"formula": "La2ScCu", "space_group": "P4mm", "property": "Bader charges", "method": {"name": "r²SCAN, with Bader's analysis of the density", "program": "our DFT code", "known_error": "In our tests on over 100 crystals, our DFT code's and VASP's mean charges of an element differed by 0.01 e in the median, and by about 0.3 e at most, in perchlorates, where our DFT code's match a calculation with all the electrons."}, "notes": ["Sites are numbered by element in the order of the structure's list, and are given only where an element's atoms differ by 0.05 e or more.", "A Bader charge is not an oxidation state: in a salt it's usually smaller, and in an alloy it also counts how the atoms share the space.", "Our own script averages the atoms' charges, and gives any maximum of the density on a bond between two like atoms of a non-metal or metalloid to those atoms.", "Electrons between the atoms, as in an electride, count as an atom's unless the density has a maximum there."], "caution": "The crystal's structure or ground state is in some doubt; see the notes after the results.", "structure": {"cell": {"a": 3.491, "c": 8.85}, "sites": [["La", "1a", 0, 0, 0], ["La", "1b", 0.5, 0.5, 0.337], ["Sc", "1a", 0, 0, 0.6269], ["Cu", "1b", 0.5, 0.5, 0.7698]], "relaxed_in": "r²SCAN", "starting_structure": "a calculated one from the Alexandria database"}, "values": {"mean_charges_e": {"La": 0.28, "Sc": 1.05, "Cu": -1.62}, "charges_of_unlike_sites_e": {"La1": 0.6, "La2": -0.03}, "mean_basin_volumes_Å3": {"La": 32.6, "Sc": 16.5, "Cu": 26.1}}, "ground_state": {"method": "r²SCAN", "program": "our DFT code", "energy_above_hull_meV_per_atom": 94, "magnetic_order": "antiferromagnetic"}, "notes_on_the_results": {"notes": ["The remaining notes are on the crystal's structure and ground state.", "DFT often gives a metal weak moments that the real one lacks, so this one's may not be real."]}, "run_times": {"this_property": ["Our DFT code, r²SCAN single point with Bader charges, 2 runs (8 atoms, 968 k-points, spin-polarised): 3.7 to 8.3 min each on 16 vCPUs (AMD EPYC)."]}}